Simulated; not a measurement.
{"formula": "Li4MnCr3O8", "space_group": "C2/m", "property": "magnetic ground state among collinear orders", "method": {"name": "r²SCAN+U (U = 1.7 eV on Mn and 1 eV on Cr)", "program": "dft", "known_error": "On oxides and halides with a U in our tests, it told rightly whether a magnet has a net moment or is an antiferromagnet in 158 of 184, missed measured ordered moments by 0.3 μB on average, and gave an order to 10 of 11 that really have none. Its competing phases and elements may have used any of our builds. Put on one zero, their energies agreed within 0.13 meV per atom in nine of ten, but about one magnetic run in fifty ended in another state."}, "notes": ["The moments are spins alone, and a site's is that within a sphere whose radius is about 0.4 of its atom's shortest bond.", "A label such as Cr1 counts that element's sites, in the structure's order.", "In our tests on oxides, the gap in r²SCAN with a U missed measured ones by 0.5 eV on average, and was about as often too wide as too narrow."], "caution": "Some of these results are doubtful; see the notes after them.", "structure": {"cell": {"a": 10.27, "b": 5.751, "c": 5.821, "beta": 124.77}, "sites": [["Li", "2a", 0, 0, 0], ["Li", "2b", 0, 0.5, 0], ["Li", "4f", 0.25, 0.25, 0.5], ["Mn", "2c", 0, 0, 0.5], ["Cr", "2d", 0, 0.5, 0.5], ["Cr", "4e", 0.25, 0.25, 0], ["O", "4i", 0.2584, 0, 0.7736], ["O", "4i", 0.2622, 0, 0.2505], ["O", "8j", 0.0117, 0.2437, 0.7431]], "relaxed_in": "r²SCAN+U (U = 1.7 eV on Mn and 1 eV on Cr)", "starting_structure": "a calculated one from the Materials Project"}, "values": {"magnetic_order": "antiferromagnetic", "kind_of_order_is_decided_in_this_method": true, "net_moment_μB_per_formula_unit": 0.0, "site_moments_μB": {"Mn": [3.34, -3.34], "Cr1": [2.42, -2.42], "Cr2": [2.4, -2.4], "O1": [0.07, -0.07]}, "list_of_orders": [{"order": "the ground state's order (spins opposed in all of the Cr1–Mn pairs at 2.90 Å, all of the Cr2–Cr2 pairs at 2.90 Å, all of the Cr1–Mn pairs at 5.11 Å and none at 5.14 Å)", "energy_meV_per_magnetic_atom": -32}, {"order": "spins opposed in all of the Cr1–Mn pairs at 2.90 Å, all of the Cr2–Cr2 pairs at 2.90 Å, none of the Cr1–Mn pairs at 5.11 Å and none at 5.14 Å", "energy_meV_per_magnetic_atom": -31}, {"order": "spins opposed in all of the Cr1–Mn pairs at 2.90 Å, all of the Cr2–Cr2 pairs at 2.90 Å, all of the Cr1–Mn pairs at 5.11 Å and all at 5.14 Å", "energy_meV_per_magnetic_atom": -31}, {"order": "Cr opposed to Mn (spins opposed in all of the Cr1–Mn pairs at 2.90 Å, none of the Cr2–Cr2 pairs at 2.90 Å, all of the Cr1–Mn pairs at 5.11 Å and all at 5.14 Å)", "energy_meV_per_magnetic_atom": -12.9}, {"order": "parallel spins", "energy_meV_per_magnetic_atom": 0}]}, "ground_state": {"method": "r²SCAN+U", "program": "dft", "energy_above_hull_meV_per_atom": 16}, "notes_on_the_results": {"notes": ["By their coarse meshes of k-points, the list's energies can be several meV off.", "Spins are opposed in all of the Cr1–Mn pairs at 2.88 Å and in all of the Cr2–Cr2 pairs at 2.88 Å.", "This is the lowest state found from 18 collinear starts. The list's distances and energies, per Mn or Cr atom, are from rougher runs with fewer k-points, on the structure relaxed from parallel spins. With the two compared states relaxed and with the full k-points, this state lies 39 meV per Mn or Cr atom below parallel spins. The list leaves out further states, from −26 up.", "In its magnetic order, a distortion shifts atoms by up to 0.02 Å, which is averaged out in the structure that is given.", "The electrons with a U may settle in several states, and this is the lowest that a search found in this cell."]}}